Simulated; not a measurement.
{"series": "A free film of polar orthorhombic (Pca2₁) Hf0.5Zr0.5O2 with (111) faces, 5 layers of cations thick, with 1 × (OH⁻ added on the polarisation's positive face and H⁺ added on its negative one) in the cell", "what_changes": "the strain", "about": "These values are gathered from the members' own records, and the series may have further members that aren't given here. A pair of members is compared in the methods that have both. The methods disagree on it if two put it in opposite orders, each by more than any stated margin, and it's otherwise too close to tell if one is within that margin. Signs are counted likewise. A percentage is null where the mean size is within the margin. Agreement between methods doesn't show that they're right.", "quantities": [{"quantity": "the mean surface energy of its two faces, against free H2O at 0 K, in J/m²", "methods_and_checks": ["Single points, in VASP unless another code is named, on r²SCAN+rVV10 structures that the learned potential PET-MAD searched, at 0 K with static nuclei. One-shot HSE06 is HSE06's energy and levels on r²SCAN+rVV10's orbitals, without self-consistency. It hasn't been checked against measurements. A search with twice the effort, from another seed, found a lower form, by over 0.02 J/m², in 3 of 34 films with an ending or moved ions that keep their phase. The largest gain was 0.09 J/m², or 8% of their mean surface energy. The records give the forms so found, but a film with no such start may have missed as much."], "members": [{"member": "at -3% biaxial strain", "r²SCAN+rVV10": 1.03, "r²SCAN": 0.808, "PBEsol": 0.772, "LDA": 0.948, "one-shot HSE06": 0.741}, {"member": "at -1.5% biaxial strain", "note": "The bare film that its change counts from is only metastable, 0.03 J/m² over one that has left the phase, in r²SCAN+rVV10.", "r²SCAN+rVV10": 1.134, "r²SCAN": 0.916, "PBEsol": 0.874, "LDA": 1.046, "one-shot HSE06": 0.846}, {"member": "at its crystal's own lattice", "r²SCAN+rVV10": 1.224, "r²SCAN": 1.012, "PBEsol": 0.966, "LDA": 1.134, "one-shot HSE06": 0.947}, {"member": "at +1.5% biaxial strain", "r²SCAN+rVV10": 1.308, "r²SCAN": 1.1, "PBEsol": 1.051, "LDA": 1.223, "one-shot HSE06": 1.036}, {"member": "at +3% biaxial strain", "note": "Its faces have over 11 μC/cm² of uncancelled charge."}, {"member": "with its lattice free", "r²SCAN+rVV10": 1.15, "r²SCAN": 0.96, "PBEsol": 0.886, "LDA": 0.992, "one-shot HSE06": 0.88}], "agreement": {"margin": 0.02, "all methods": {"on_each_member's_sign": {"agree": 5, "disagree": 0}, "on_each_pair's_order": {"agree": 9, "disagree": 1}}, "r²SCAN against r²SCAN+rVV10": {"on_each_member's_sign": {"agree": 5, "disagree": 0}, "on_each_pair's_order": {"agree": 9, "disagree": 0, "too_close_to_tell": 1}, "mean_difference": -0.21, "mean_absolute_difference_as_percent_of_the_mean_size": 18.0, "mean_absolute_difference_in_changes_between_members_as_percent_of_their_mean_size": 11.5}, "PBEsol against r²SCAN+rVV10": {"on_each_member's_sign": {"agree": 5, "disagree": 0}, "on_each_pair's_order": {"agree": 9, "disagree": 0, "too_close_to_tell": 1}, "mean_difference": -0.259, "mean_absolute_difference_as_percent_of_the_mean_size": 22.2, "mean_absolute_difference_in_changes_between_members_as_percent_of_their_mean_size": 2.5}, "LDA against r²SCAN+rVV10": {"on_each_member's_sign": {"agree": 5, "disagree": 0}, "on_each_pair's_order": {"agree": 9, "disagree": 0, "too_close_to_tell": 1}, "mean_difference": -0.101, "mean_absolute_difference_as_percent_of_the_mean_size": 8.6, "mean_absolute_difference_in_changes_between_members_as_percent_of_their_mean_size": 24.3}, "one-shot HSE06 against r²SCAN+rVV10": {"on_each_member's_sign": {"agree": 5, "disagree": 0}, "on_each_pair's_order": {"agree": 9, "disagree": 0, "too_close_to_tell": 1}, "mean_difference": -0.279, "mean_absolute_difference_as_percent_of_the_mean_size": 23.9, "mean_absolute_difference_in_changes_between_members_as_percent_of_their_mean_size": 8.4}}}, {"quantity": "the film's energy over the compound's usual crystal, against free H2O at 0 K, in meV per cation", "methods_and_checks": ["Single points, in VASP unless another code is named, on r²SCAN+rVV10 structures that the learned potential PET-MAD searched, at 0 K with static nuclei. One-shot HSE06 is HSE06's energy and levels on r²SCAN+rVV10's orbitals, without self-consistency. It hasn't been checked against measurements. A search with twice the effort, from another seed, found a lower form, by over 0.02 J/m², in 3 of 34 films with an ending or moved ions that keep their phase. The largest gain was 0.09 J/m², or 8% of their mean surface energy. The records give the forms so found, but a film with no such start may have missed as much."], "members": [{"member": "at -3% biaxial strain", "r²SCAN+rVV10": 395.7, "r²SCAN": 364.2, "PBEsol": 332.4, "LDA": 330.3, "one-shot HSE06": 345.5}, {"member": "at -1.5% biaxial strain", "note": "The bare film that its change counts from is only metastable, 0.03 J/m² over one that has left the phase, in r²SCAN+rVV10.", "r²SCAN+rVV10": 369.7, "r²SCAN": 331.6, "PBEsol": 310.6, "LDA": 327.7, "one-shot HSE06": 317.7}, {"member": "at its crystal's own lattice", "r²SCAN+rVV10": 385.6, "r²SCAN": 341.3, "PBEsol": 328.8, "LDA": 364.6, "one-shot HSE06": 334.5}, {"member": "at +1.5% biaxial strain", "r²SCAN+rVV10": 437.5, "r²SCAN": 386.8, "PBEsol": 380.8, "LDA": 436.0, "one-shot HSE06": 384.4}, {"member": "at +3% biaxial strain", "note": "Its faces have over 11 μC/cm² of uncancelled charge.", "r²SCAN+rVV10": 510.9, "r²SCAN": 453.8, "PBEsol": 448.4, "LDA": 517.7, "one-shot HSE06": 450.9}, {"member": "with its lattice free", "r²SCAN+rVV10": 364.4, "r²SCAN": 326.5, "PBEsol": 306.1, "LDA": 324.3, "one-shot HSE06": 315.4}], "agreement": {"margin": 3.0, "all methods": {"on_each_member's_sign": {"agree": 6, "disagree": 0}, "on_each_pair's_order": {"agree": 12, "disagree": 1, "too_close_to_tell": 2}}, "r²SCAN against r²SCAN+rVV10": {"on_each_member's_sign": {"agree": 6, "disagree": 0}, "on_each_pair's_order": {"agree": 15, "disagree": 0}, "mean_difference": -43.3, "mean_absolute_difference_as_percent_of_the_mean_size": 10.5, "mean_absolute_difference_in_changes_between_members_as_percent_of_their_mean_size": 18.2}, "PBEsol against r²SCAN+rVV10": {"on_each_member's_sign": {"agree": 6, "disagree": 0}, "on_each_pair's_order": {"agree": 15, "disagree": 0}, "mean_difference": -59.4, "mean_absolute_difference_as_percent_of_the_mean_size": 14.5, "mean_absolute_difference_in_changes_between_members_as_percent_of_their_mean_size": 5.4}, "LDA against r²SCAN+rVV10": {"on_each_member's_sign": {"agree": 6, "disagree": 0}, "on_each_pair's_order": {"agree": 13, "disagree": 1, "too_close_to_tell": 1}, "mean_difference": -27.2, "mean_absolute_difference_as_percent_of_the_mean_size": 7.2, "mean_absolute_difference_in_changes_between_members_as_percent_of_their_mean_size": 53.0}, "one-shot HSE06 against r²SCAN+rVV10": {"on_each_member's_sign": {"agree": 6, "disagree": 0}, "on_each_pair's_order": {"agree": 14, "disagree": 0, "too_close_to_tell": 1}, "mean_difference": -52.6, "mean_absolute_difference_as_percent_of_the_mean_size": 12.8, "mean_absolute_difference_in_changes_between_members_as_percent_of_their_mean_size": 6.8}}}, {"quantity": "the film's gap, in eV", "methods_and_checks": ["Single points, in VASP unless another code is named, on r²SCAN+rVV10 structures that the learned potential PET-MAD searched, at 0 K with static nuclei. One-shot HSE06 is HSE06's energy and levels on r²SCAN+rVV10's orbitals, without self-consistency. The crystals' ionisation energies in HSE06, one-shot or self-consistent, against 9 from photoemission on oxides and GaN: 7% off on average (our mark is 10%), and 3 are too large in size; the changes between them are 71% off (mark 50%), and 24 of 27 go the right way. This missed our marks. A search with twice the effort, from another seed, found a lower form, by over 0.02 J/m², in 3 of 34 films with an ending or moved ions that keep their phase. The largest gain was 0.09 J/m², or 8% of their mean surface energy. The records give the forms so found, but a film with no such start may have missed as much. With hydrogen on the faces, the levels depend on which of several nearly tied arrangements is lowest. In 33 of our first 94 watered films with several forms, those within 0.1 eV of each other differed by over 0.5 eV in the vacuum's step, and by up to 1.9 eV, or 30% of an ionisation energy. One-shot gaps are wider than self-consistent ones by 10% in TiO2, 32% in CeO2, and within 5% of them in our other compounds that had both."], "members": [{"member": "at -3% biaxial strain", "r²SCAN+rVV10": 4.44, "one-shot HSE06": 5.66}, {"member": "at -1.5% biaxial strain", "note": "The bare film that its change counts from is only metastable, 0.03 J/m² over one that has left the phase, in r²SCAN+rVV10.", "r²SCAN+rVV10": 4.26, "one-shot HSE06": 5.5}, {"member": "at its crystal's own lattice", "r²SCAN+rVV10": 4.14, "one-shot HSE06": 5.38}, {"member": "at +1.5% biaxial strain", "r²SCAN+rVV10": 4.04, "one-shot HSE06": 5.29}, {"member": "at +3% biaxial strain", "note": "Its faces have over 11 μC/cm² of uncancelled charge.", "r²SCAN+rVV10": 4.25, "one-shot HSE06": 5.48}, {"member": "with its lattice free", "r²SCAN+rVV10": 4.42, "one-shot HSE06": 5.63}], "agreement": {"margin": 0.05, "one-shot HSE06 against r²SCAN+rVV10": {"on_each_member's_sign": {"agree": 6, "disagree": 0}, "on_each_pair's_order": {"agree": 13, "disagree": 0, "too_close_to_tell": 2}, "mean_difference": 1.23, "mean_absolute_difference_as_percent_of_the_mean_size": 28.9, "mean_absolute_difference_in_changes_between_members_as_percent_of_their_mean_size": 9.5}}}, {"quantity": "the crystal's ionisation energy through the film's faces, as their mean, in eV", "methods_and_checks": ["Single points, in VASP unless another code is named, on r²SCAN+rVV10 structures that the learned potential PET-MAD searched, at 0 K with static nuclei. One-shot HSE06 is HSE06's energy and levels on r²SCAN+rVV10's orbitals, without self-consistency. The crystals' ionisation energies in HSE06, one-shot or self-consistent, against 9 from photoemission on oxides and GaN: 7% off on average (our mark is 10%), and 3 are too large in size; the changes between them are 71% off (mark 50%), and 24 of 27 go the right way. This missed our marks. A search with twice the effort, from another seed, found a lower form, by over 0.02 J/m², in 3 of 34 films with an ending or moved ions that keep their phase. The largest gain was 0.09 J/m², or 8% of their mean surface energy. The records give the forms so found, but a film with no such start may have missed as much. With hydrogen on the faces, the levels depend on which of several nearly tied arrangements is lowest. In 33 of our first 94 watered films with several forms, those within 0.1 eV of each other differed by over 0.5 eV in the vacuum's step, and by up to 1.9 eV, or 30% of an ionisation energy. One-shot gaps are wider than self-consistent ones by 10% in TiO2, 32% in CeO2, and within 5% of them in our other compounds that had both."], "members": [{"member": "at -3% biaxial strain", "r²SCAN+rVV10": 6.73, "one-shot HSE06": 7.48}, {"member": "at -1.5% biaxial strain", "note": "The bare film that its change counts from is only metastable, 0.03 J/m² over one that has left the phase, in r²SCAN+rVV10.", "r²SCAN+rVV10": 6.75, "one-shot HSE06": 7.5}, {"member": "at its crystal's own lattice", "r²SCAN+rVV10": 6.69, "one-shot HSE06": 7.44}, {"member": "at +1.5% biaxial strain", "r²SCAN+rVV10": 6.64, "one-shot HSE06": 7.39}, {"member": "at +3% biaxial strain", "note": "Its faces have over 11 μC/cm² of uncancelled charge."}, {"member": "with its lattice free", "r²SCAN+rVV10": 6.52, "one-shot HSE06": 7.27}], "agreement": {"margin": 0.05, "one-shot HSE06 against r²SCAN+rVV10": {"on_each_member's_sign": {"agree": 5, "disagree": 0}, "on_each_pair's_order": {"agree": 7, "disagree": 0, "too_close_to_tell": 3}, "mean_difference": 0.75, "mean_absolute_difference_as_percent_of_the_mean_size": 11.3, "mean_absolute_difference_in_changes_between_members_as_percent_of_their_mean_size": 0.0}}}, {"quantity": "the mean surface stress, in N/m", "methods_and_checks": ["Single points, in VASP unless another code is named, on r²SCAN+rVV10 structures that the learned potential PET-MAD searched, at 0 K with static nuclei. One-shot HSE06 is HSE06's energy and levels on r²SCAN+rVV10's orbitals, without self-consistency. It hasn't been checked against measurements. A search with twice the effort, from another seed, found a lower form, by over 0.02 J/m², in 3 of 34 films with an ending or moved ions that keep their phase. The largest gain was 0.09 J/m², or 8% of their mean surface energy. The records give the forms so found, but a film with no such start may have missed as much."], "members": [{"member": "at -3% biaxial strain", "r²SCAN+rVV10": 4.72}, {"member": "at -1.5% biaxial strain", "note": "The bare film that its change counts from is only metastable, 0.03 J/m² over one that has left the phase, in r²SCAN+rVV10.", "r²SCAN+rVV10": 4.29}, {"member": "at its crystal's own lattice", "r²SCAN+rVV10": 4.11}, {"member": "at +1.5% biaxial strain", "r²SCAN+rVV10": 4.04}, {"member": "at +3% biaxial strain", "note": "Its faces have over 11 μC/cm² of uncancelled charge."}]}, {"quantity": "the vacuum's level beside the polarisation's negative face, over that beside its positive one, in eV", "methods_and_checks": ["Single points, in VASP unless another code is named, on r²SCAN+rVV10 structures that the learned potential PET-MAD searched, at 0 K with static nuclei. One-shot HSE06 is HSE06's energy and levels on r²SCAN+rVV10's orbitals, without self-consistency. It hasn't been checked against measurements. A search with twice the effort, from another seed, found a lower form, by over 0.02 J/m², in 3 of 34 films with an ending or moved ions that keep their phase. The largest gain was 0.09 J/m², or 8% of their mean surface energy. The records give the forms so found, but a film with no such start may have missed as much. With hydrogen on the faces, the levels depend on which of several nearly tied arrangements is lowest. In 33 of our first 94 watered films with several forms, those within 0.1 eV of each other differed by over 0.5 eV in the vacuum's step, and by up to 1.9 eV, or 30% of an ionisation energy."], "members": [{"member": "at -3% biaxial strain", "r²SCAN+rVV10": -0.06, "r²SCAN": -0.06, "PBEsol": -0.06, "LDA": -0.06}, {"member": "at -1.5% biaxial strain", "note": "The bare film that its change counts from is only metastable, 0.03 J/m² over one that has left the phase, in r²SCAN+rVV10.", "r²SCAN+rVV10": -0.4, "r²SCAN": -0.41, "PBEsol": -0.38, "LDA": -0.38}, {"member": "at its crystal's own lattice", "r²SCAN+rVV10": -0.54, "r²SCAN": -0.54, "PBEsol": -0.5, "LDA": -0.5}, {"member": "at +1.5% biaxial strain", "r²SCAN+rVV10": -0.69, "r²SCAN": -0.69, "PBEsol": -0.63, "LDA": -0.62}, {"member": "at +3% biaxial strain", "note": "Its faces have over 11 μC/cm² of uncancelled charge.", "r²SCAN+rVV10": -0.93, "r²SCAN": -0.94, "PBEsol": -0.86, "LDA": -0.85}, {"member": "with its lattice free", "r²SCAN+rVV10": -0.11, "r²SCAN": -0.11, "PBEsol": -0.11, "LDA": -0.1}], "agreement": {"margin": 0.05, "all methods": {"on_each_member's_sign": {"agree": 6, "disagree": 0}, "on_each_pair's_order": {"agree": 14, "disagree": 0, "too_close_to_tell": 1}}, "r²SCAN against r²SCAN+rVV10": {"on_each_member's_sign": {"agree": 6, "disagree": 0}, "on_each_pair's_order": {"agree": 14, "disagree": 0, "too_close_to_tell": 1}, "mean_difference": -0.00333, "mean_absolute_difference_as_percent_of_the_mean_size": 0.7, "mean_absolute_difference_in_changes_between_members_as_percent_of_their_mean_size": 1.3}, "PBEsol against r²SCAN+rVV10": {"on_each_member's_sign": {"agree": 6, "disagree": 0}, "on_each_pair's_order": {"agree": 14, "disagree": 0, "too_close_to_tell": 1}, "mean_difference": 0.0317, "mean_absolute_difference_as_percent_of_the_mean_size": 7.0, "mean_absolute_difference_in_changes_between_members_as_percent_of_their_mean_size": 8.8}, "LDA against r²SCAN+rVV10": {"on_each_member's_sign": {"agree": 6, "disagree": 0}, "on_each_pair's_order": {"agree": 14, "disagree": 0, "too_close_to_tell": 1}, "mean_difference": 0.0367, "mean_absolute_difference_as_percent_of_the_mean_size": 8.1, "mean_absolute_difference_in_changes_between_members_as_percent_of_their_mean_size": 9.6}}}, {"quantity": "the polar shift in the film's middle, as a percentage of the crystal's", "methods_and_checks": ["Single points, in VASP unless another code is named, on r²SCAN+rVV10 structures that the learned potential PET-MAD searched, at 0 K with static nuclei. One-shot HSE06 is HSE06's energy and levels on r²SCAN+rVV10's orbitals, without self-consistency. It hasn't been checked against measurements. A search with twice the effort, from another seed, found a lower form, by over 0.02 J/m², in 3 of 34 films with an ending or moved ions that keep their phase. The largest gain was 0.09 J/m², or 8% of their mean surface energy. The records give the forms so found, but a film with no such start may have missed as much. With hydrogen on the faces, the levels depend on which of several nearly tied arrangements is lowest. In 33 of our first 94 watered films with several forms, those within 0.1 eV of each other differed by over 0.5 eV in the vacuum's step, and by up to 1.9 eV, or 30% of an ionisation energy."], "members": [{"member": "at -3% biaxial strain", "r²SCAN+rVV10": 102.0}, {"member": "at -1.5% biaxial strain", "note": "The bare film that its change counts from is only metastable, 0.03 J/m² over one that has left the phase, in r²SCAN+rVV10.", "r²SCAN+rVV10": 103.0}, {"member": "at its crystal's own lattice", "r²SCAN+rVV10": 105.0}, {"member": "at +1.5% biaxial strain", "r²SCAN+rVV10": 108.0}, {"member": "at +3% biaxial strain", "note": "Its faces have over 11 μC/cm² of uncancelled charge.", "r²SCAN+rVV10": 112.0}, {"member": "with its lattice free", "r²SCAN+rVV10": 110.0}]}, {"quantity": "the energy of the change from the bare film, against free H2O at 0 K, in eV for each pair of charges", "methods_and_checks": ["Single points, in VASP unless another code is named, on r²SCAN+rVV10 structures that the learned potential PET-MAD searched, at 0 K with static nuclei. One-shot HSE06 is HSE06's energy and levels on r²SCAN+rVV10's orbitals, without self-consistency. It hasn't been checked against measurements. A search with twice the effort, from another seed, found a lower form, by over 0.02 J/m², in 3 of 34 films with an ending or moved ions that keep their phase. The largest gain was 0.09 J/m², or 8% of their mean surface energy. The records give the forms so found, but a film with no such start may have missed as much."], "members": [{"member": "at -1.5% biaxial strain", "note": "The bare film that its change counts from is only metastable, 0.03 J/m² over one that has left the phase, in r²SCAN+rVV10.", "r²SCAN+rVV10": -2.629, "r²SCAN": -2.405, "PBEsol": -2.333, "LDA": -2.791, "one-shot HSE06": -2.11}, {"member": "at its crystal's own lattice", "r²SCAN+rVV10": -2.481, "r²SCAN": -2.275, "PBEsol": -2.18, "LDA": -2.585, "one-shot HSE06": -1.971}, {"member": "at +1.5% biaxial strain", "r²SCAN+rVV10": -2.195, "r²SCAN": -2.026, "PBEsol": -1.857, "LDA": -2.124, "one-shot HSE06": -1.707}, {"member": "at +3% biaxial strain", "note": "Its faces have over 11 μC/cm² of uncancelled charge.", "r²SCAN+rVV10": -1.821, "r²SCAN": -1.696, "PBEsol": -1.53, "LDA": -1.699, "one-shot HSE06": -1.423}, {"member": "with its lattice free", "r²SCAN+rVV10": -2.71, "r²SCAN": -2.455, "PBEsol": -2.414, "LDA": -2.937, "one-shot HSE06": -2.134}], "agreement": {"margin": 0.03, "all methods": {"on_each_member's_sign": {"agree": 5, "disagree": 0}, "on_each_pair's_order": {"agree": 9, "disagree": 0, "too_close_to_tell": 1}}, "r²SCAN against r²SCAN+rVV10": {"on_each_member's_sign": {"agree": 5, "disagree": 0}, "on_each_pair's_order": {"agree": 10, "disagree": 0}, "mean_difference": 0.196, "mean_absolute_difference_as_percent_of_the_mean_size": 8.3, "mean_absolute_difference_in_changes_between_members_as_percent_of_their_mean_size": 14.2}, "PBEsol against r²SCAN+rVV10": {"on_each_member's_sign": {"agree": 5, "disagree": 0}, "on_each_pair's_order": {"agree": 10, "disagree": 0}, "mean_difference": 0.304, "mean_absolute_difference_as_percent_of_the_mean_size": 12.9, "mean_absolute_difference_in_changes_between_members_as_percent_of_their_mean_size": 4.5}, "LDA against r²SCAN+rVV10": {"on_each_member's_sign": {"agree": 5, "disagree": 0}, "on_each_pair's_order": {"agree": 10, "disagree": 0}, "mean_difference": -0.06, "mean_absolute_difference_as_percent_of_the_mean_size": 5.8, "mean_absolute_difference_in_changes_between_members_as_percent_of_their_mean_size": 42.1}, "one-shot HSE06 against r²SCAN+rVV10": {"on_each_member's_sign": {"agree": 5, "disagree": 0}, "on_each_pair's_order": {"agree": 9, "disagree": 0, "too_close_to_tell": 1}, "mean_difference": 0.498, "mean_absolute_difference_as_percent_of_the_mean_size": 21.0, "mean_absolute_difference_in_changes_between_members_as_percent_of_their_mean_size": 17.5}}}]}